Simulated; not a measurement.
{"formula": "Gd3NiAlS7", "space_group": "P6_3", "property": "dielectric response", "method": {"name": "r²SCAN finite displacements for the vibrations and the Born charges, by forces and Berry phases, and HSE06 perturbation theory for the electronic permittivity, at 0 K, in its magnetic order and averaged over that order's domains", "program": "dft", "known_error": "In our tests of this method on magnetic insulators in which HSE06 gave a value, most of them with a U, the electronic permittivity was typically 5% from the measured one (12 crystals, whose mean errors reached 10%), and the static one typically 7% (15, many measured at room temperature, whose mean errors reached 21%)."}, "notes": ["The indices and the reflectance, at normal incidence, hold well below the gap and above the vibrations, and the polarisability is by Clausius and Mossotti's relation. A single permittivity is a mean over directions, and the single index and the reflectance follow from the mean electronic permittivity. The principal indices are listed lowest first, and the birefringence is their spread.", "Tensors have x along a and y in the plane of a and b, and a Born tensor is that of the atom at its site's listed position, with a row for each direction of the field. An element's sites are numbered in the structure's order.", "The listed frequencies are harmonic, at Γ and transverse, with each degenerate set given once. Stability away from Γ wasn't calculated.", "The static permittivity is for a cell that keeps its shape, so it leaves out any part from a piezoelectric strain.", "The remaining notes are on the crystal's structure and ground state.", "r²SCAN can choose the wrong magnetic order, or give one to a crystal that really has none."], "caution": "Some of these results are doubtful; see the notes after them.", "values": {"static_permittivity": 15.0, "electronic_permittivity": 6.43, "ionic_permittivity": 8.56, "refractive_index": 2.54, "principal_refractive_indices": [2.528, 2.528, 2.553], "birefringence": 0.025, "reflectance_below_the_gap": 0.189, "electronic_polarisability_Å3_per_formula_unit": 38.3, "static_permittivity_tensor": [[15.1, 0, 0], [0, 15.1, 0], [0, 0, 14.8]], "electronic_permittivity_tensor": [[6.39, 0, 0], [0, 6.39, 0], [0, 0, 6.52]], "born_charges_e": [{"site": "Gd", "mean": 4.11, "tensor": [[3.47, -0.2, 0.18], [-0.1, 5.13, 0.57], [0.2, 0.01, 3.74]]}, {"site": "Ni", "mean": 1.39, "tensor": [[0.93, -0.02, 0], [0.02, 0.93, 0], [0, 0, 2.3]]}, {"site": "Al", "mean": 2.61, "tensor": [[2.4, 0.04, 0], [-0.04, 2.4, 0], [0, 0, 3.03]]}, {"site": "S1", "mean": -2.4, "tensor": [[-2.27, 0.01, 0], [-0.01, -2.27, 0], [0, 0, -2.64]]}, {"site": "S2", "mean": -2.36, "tensor": [[-2.53, 0.3, 0.24], [0.33, -2.49, -0.12], [0.37, -0.1, -2.06]]}, {"site": "S3", "mean": -2.28, "tensor": [[-2.37, -0.04, 0.12], [-0.15, -1.91, -0.56], [0.02, -0.27, -2.57]]}], "infrared_active_frequencies_cm-1": [46, 79, 96, 96, 122, 143, 156, 163, 186, 199, 200, 211, 228, 232, 241, 267, 269, 288, 295, 363, 441, 478], "permittivity_that_each_adds": [0.0, 0.03, 0.52, 0.18, 0.32, 2.08, 0.08, 0.68, 0.87, 0.17, 0.53, 1.31, 0.45, 0.05, 0.02, 0.09, 0.63, 0.12, 0.01, 0.01, 0.26, 0.15], "other_optical_frequencies_cm-1": [70, 71, 88, 92, 98, 127, 141, 149, 160, 177, 192, 202, 210, 231, 244, 245, 257, 257, 273, 290, 299, 365, 456, 483], "highest_polar_longitudinal_frequency_cm-1": 499}, "structure": {"cell": {"a": 9.657, "c": 6.162}, "sites": [["Gd", "6c", 0.1553, 0.3765, 0], ["Ni", "2a", 0, 0, 0.3317], ["Al", "2b", "1/3", "2/3", 0.4248], ["S", "2b", "1/3", "2/3", 0.7862], ["S", "6c", 0.0912, 0.5686, 0.274], ["S", "6c", 0.0988, 0.2296, 0.5916]], "relaxed_in": "r²SCAN", "starting_structure": "a calculated one from the Open Quantum Materials Database"}, "ground_state": {"method": "r²SCAN", "program": "dft", "energy_above_hull_meV_per_atom": 0, "magnetic_order": "antiferromagnetic"}, "notes_on_the_results": {"notes": ["Those differ slightly, which adds to the error of any difference between the runs, and can by itself fail a check.", "Perturbation theory here doesn't take r²SCAN with spin, so the electronic permittivity is HSE06's, on the same structure. The field's k-mesh was a little too coarse. So HSE06's response is corrected by half of the change that PBEsol+U shows from that mesh to a converged one, since HSE06's electronic permittivity changed by about that share in our tests. Uncorrected, the mean electronic permittivity is 6.32.", "Of the 8.56 that the ions add to the mean permittivity, 2.08 comes from the vibration at 143 cm⁻¹ (kinetic energy 47% S, 30% Gd and 23% Al), 1.31 from that at 211 cm⁻¹ (76% S and 17% Ni) and 0.87 from that at 186 cm⁻¹ (80% S). The lowest vibration that adds 0.1 or more is at 96 cm⁻¹ (77% Gd and 14% Ni), and adds 0.52. The polar vibrations' mean frequency, weighted by what each adds and taken over inverse squares, is 162 cm⁻¹.", "The lowest optical vibration's kinetic energy is 89% Gd and 11% S, and the highest one's 62% Al and 38% S.", "For comparison, the crystal was relaxed again and calculated wholly in PBEsol, with a U of 6.2 eV on Ni. Its volume there is 3.8% smaller. Its gap on the k-mesh is then 1.50 eV. That gives a mean electronic permittivity of 8.37 and a static one of 17.1, with the lowest vibration at 44 cm⁻¹. That relaxation, and any run in PBEsol with phonons or Berry phases, count in this record's times, but not in its values.", "The remaining notes are on the crystal's structure and ground state.", "Without a U, the gap in r²SCAN of a compound with moments on an open d shell can be several times too narrow."]}, "run_times": {"this_property": ["r²SCAN finite-difference Γ-point phonons with their ground state (48 atoms, 18 k-points, spin-polarised): 50 min on 16 vCPUs (AMD EPYC).", "r²SCAN single point with Berry-phase polarisation, 73 runs (48 atoms, 30 k-points, spin-polarised): 46 s to 2.9 min each on 16 vCPUs, summing to 2.3 h.", "HSE06 single point (48 atoms, 6 k-points, spin-polarised): 2.1 min on 16 vCPUs (AMD EPYC).", "HSE06 DFPT permittivity and Born charges with their ground state (48 atoms, 6 k-points, spin-polarised): 3.0 h on 32 vCPUs (AMD EPYC).", "PBEsol+U single point, 3 runs (48 atoms, spin-polarised): from 21 s (12 k-points) to 95 s (48 k-points) on 16 vCPUs (AMD EPYC), summing to 2.6 min.", "PBEsol+U single point with band energies, 5 runs (48 atoms, spin-polarised): from 83 s (48 k-points, bands at 9 k-points) to 2.8 min (40 k-points, bands at 46 k-points) on 16 vCPUs, summing to 11 min.", "PBEsol+U DFPT permittivity and Born charges with their ground state (48 atoms, 6 k-points, spin-polarised): 20 min on 16 vCPUs (AMD EPYC).", "PBEsol+U DFPT permittivity and Born charges with their ground state (48 atoms, 30 k-points, further k-points of its own for the field's response, spin-polarised): 4.8 min on 16 vCPUs (AMD EPYC).", "PBEsol+U relaxation (48 atoms, 12 k-points, spin-polarised, 6 steps): 46 s on 16 vCPUs (AMD EPYC).", "PBEsol+U DFPT Γ-point phonons, permittivity and Born charges with their ground state (48 atoms, 18 k-points, further k-points of its own for the field's response, spin-polarised): 43 min on 16 vCPUs (AMD EPYC).", "Together these used 169 vCPU-hours."]}}